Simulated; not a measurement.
{"formula": "CuGa2O4", "space_group": "Imma", "property": "lattice thermal conductivity", "of": {"temperature_K": 600}, "method": {"name": "the phonons' Boltzmann equation with three-phonon, four-phonon and isotope scattering but none by spins, and wave-like tunnelling between branches, on forces from r²SCAN", "program": "The DFT code, phono3py 4.13 and FourPhonon 1.3, with our own scripts for the force constants", "known_error": "In our test of r²SCAN near 300 K on 44 crystals that are bonded in three dimensions, it lay typically 13% above single crystals' measured values and 50% above polycrystals', and one in ten was off by a factor of 2. None of those was a metal or a magnet, or held hydrogen."}, "notes": ["The crystal is taken as perfectly ordered, and any mixing of its elements on one kind of site, as in a solid solution, would usually lower the conductivity, and greatly if their masses differ widely.", "The conductivity is a mean over directions, for the perfect lattice as it is at 0 K, whether or not that survives to this temperature.", "The force constants were fitted to the forces in 50 randomly displaced supercells, with Born charges found by perturbation theory with PBEsol+U, on the crystal as relaxed in that, with a U of 7 eV on Cu.", "The strongest bonds set the cubic forces' share, which says little of a loosely held atom.", "The carriers' medians are weighted by the heat that each mode carries, and that of the free path needn't be the product of the other two. These medians follow whichever modes still carry the heat, so more scattering can raise them.", "Branches are counted from the lowest at each wavevector.", "The phonons' mesh has 630 wavevectors, and a listed mode's share of the heat is that of all its equivalent wavevectors together. The modes nearest Γ also stand for the longer waves that the mesh misses, so their shares, and those of the lowest frequencies, depend on the mesh.", "Tunnelling between branches is in the conductivity, and is left out of the shares of the heat and of the medians.", "The grains' walls are taken to scatter every phonon. The values by axis within one grain have the bulk crystal's tunnelling.", "An element's sites are numbered in the order in which the structure lists them.", "The heat capacity and the diffusivity too are the vibrations' alone.", "Wavevectors q are in the reciprocal axes of the conventional cell.", "The remaining notes are on the crystal's structure and ground state.", "r²SCAN can choose the wrong magnetic order, or give one to a crystal that really has none."], "caution": "The crystal's structure or ground state is in some doubt; see the notes after the results.", "values": {"conductivity_W_per_m_K": 10, "conductivity_by_axis_W_per_m_K": {"a": 12, "b": 12, "c": 7.3}, "isotopically_pure_conductivity_W_per_m_K": 10, "conductivity_in_100_nm_grains_W_per_m_K": 6.4, "conductivity_by_axis_within_one_100_nm_grain_W_per_m_K": {"a": 7.0, "b": 7.8, "c": 4.3}, "frequency_below_which_heat_is_carried_in_100_nm_grains_cm-1": {"50%": 95, "90%": 265}, "percent_of_heat_by_the_lowest_three_branches_in_100_nm_grains": 68, "lattice_thermal_diffusivity_mm2_per_s": 2.7, "isochoric_heat_capacity_MJ_per_m3_K": 3.76, "heat_carriers": {"median_free_path_nm": 55, "median_speed_km_per_s": 3.7, "median_lifetime_ps": 13, "percent_of_heat_capacity_that_carries_half_the_heat": 0.47}, "frequency_below_which_heat_is_carried_cm-1": {"50%": 72, "90%": 208}, "percent_of_heat_by_frequency_cm-1": {"0 to 50": 29, "50 to 100": 40, "100 to 150": 16, "150 to 200": 5, "200 to 250": 4, "250 to 300": 2, "over 300": 5}, "percent_of_heat_by_branch": {"1": 21, "2": 37, "3": 22, "4": 3, "5": 2, "6": 1, "7 to 42": 14}, "modes_that_carry_the_most_heat": [{"branch": 3, "at": "q = (1/9, 0, 0)", "equivalent_wavevectors": 2, "frequency_cm-1": 49, "speed_km_per_s": 7.3, "lifetime_ps": 56, "percent_of_heat": 4.4}, {"branch": 2, "at": "q = (1/9, 1/7, 0)", "equivalent_wavevectors": 4, "frequency_cm-1": 46, "speed_km_per_s": 4.5, "lifetime_ps": 65, "percent_of_heat": 4.1}, {"branch": 2, "at": "q = (1/9, 1/7, 1/5)", "equivalent_wavevectors": 8, "frequency_cm-1": 55, "speed_km_per_s": 4.2, "lifetime_ps": 37, "percent_of_heat": 3.6}, {"branch": 3, "at": "q = (0, 1/7, 0)", "equivalent_wavevectors": 2, "frequency_cm-1": 63, "speed_km_per_s": 7.4, "lifetime_ps": 31, "percent_of_heat": 3.4}, {"branch": 2, "at": "q = (1/9, 0, 0)", "equivalent_wavevectors": 2, "frequency_cm-1": 25, "speed_km_per_s": 3.8, "lifetime_ps": 120, "percent_of_heat": 2.4}, {"branch": 2, "at": "q = (0, 0, 1/5)", "equivalent_wavevectors": 2, "frequency_cm-1": 30, "speed_km_per_s": 3.9, "lifetime_ps": 88, "percent_of_heat": 2.4}, {"branch": 2, "at": "q = (0, 1/7, 0)", "equivalent_wavevectors": 2, "frequency_cm-1": 33, "speed_km_per_s": 3.9, "lifetime_ps": 76, "percent_of_heat": 2.4}, {"branch": 3, "at": "q = (1/9, 0, 1/5)", "equivalent_wavevectors": 4, "frequency_cm-1": 70, "speed_km_per_s": 6.9, "lifetime_ps": 16, "percent_of_heat": 2.3}], "heat_capacity_weighted_anharmonic_linewidth_percent_of_frequency": 3.0, "cubic_forces_at_classical_thermal_displacements_percent_of_harmonic": 23, "four_phonon_percent_of_heat_carrying_phonons_scattering": 9, "tunnelling_percent_of_conductivity": 7}, "structure": {"cell": {"a": 5.672, "b": 5.782, "c": 8.718}, "sites": [["Cu", "4c", 0.25, 0.25, 0.25], ["Ga", "4a", 0, 0, 0], ["Ga", "4e", 0, 0.25, 0.6403], ["O", "8h", 0, 0.0148, 0.2329], ["O", "8i", 0.2354, 0.25, 0.9866]], "relaxed_in": "r²SCAN", "starting_structure": "a calculated one from the Materials Project"}, "ground_state": {"method": "r²SCAN", "program": "dft", "energy_above_hull_meV_per_atom": 35, "magnetic_order": "antiferromagnetic"}, "notes_on_the_results": {"notes": ["The forces are those of the antiferromagnetic state that was calculated, at 0 K. Its spins then have less symmetry than the crystal, so the fit averages the force constants over their domains, and misses the harmonic forces by 1.2%. Heat that the spins carry is left out, and so is their scattering of phonons. That scattering would lower the lattice's part, above all where the spins are disordered. In our test at 300 K, MnF₂, MnO and MnTe, and NiO and Fe₂O₃ with a U, came out at 0.7 to 1.4 times their measured conductivities, but Cr₂O₃ at 3.4 times.", "The conductivity would be 9% higher without four-phonon scattering, and unchanged in the relaxation-time approximation.", "Our own correction for the longest sound waves, which phono3py's mesh samples poorly, gives 15% of the conductivity.", "Tunnelling isn't calculated again for the mean values without four-phonon scattering, with one isotope of each element and in grains, but is held at 0.70 W/(m K).", "By the fitted force constants, the lowest optical mode at Γ is 114 cm⁻¹, with 77% of its kinetic energy on Cu and 18% on Ga (15% on Ga1); and the lowest mode of the waves that double the cell, at q = (1/2, 0, 1/2), is 94 cm⁻¹, moving the atoms mostly along b, with 60% of its kinetic energy on Ga (44% on Ga1 and 17% on Ga2), 24% on O (14% on O2) and 16% on Cu.", "A separate calculation of its harmonic spectrum, by frozen waves, found no imaginary mode at its own wavevectors.", "The remaining notes are on the crystal's structure and ground state.", "Learned potentials relaxed some other structures of this formula and put them higher, and DFT didn't calculate them, so one may still be lower.", "Without a U, the gap in r²SCAN of a compound with moments on an open d shell can be several times too narrow."]}, "run_times": {"this_property": ["Drawing of randomly displaced supercells: 2 s on 4 vCPUs (AMD EPYC).", "r²SCAN single point, 54 runs (spin-polarised): from 32 s (112 atoms, 4 k-points) to 2.7 min (140 atoms, 12 k-points) on 16 vCPUs, summing to 72 min.", "PBEsol+U single point, 2 runs (28 atoms, 32 k-points, spin-polarised): 22 to 27 s each on 4 vCPUs (AMD EPYC).", "PBEsol+U single point (28 atoms, 150 k-points, spin-polarised): 41 s on 16 vCPUs (AMD EPYC).", "PBEsol+U search for the lowest filling of the orbitals (28 atoms, 8 k-points, spin-polarised, light settings): 46 s on 4 vCPUs (AMD EPYC).", "PBEsol+U relaxation (28 atoms, 32 k-points, spin-polarised, 6 steps): 21 s on 16 vCPUs (AMD EPYC).", "PBEsol+U single point with band energies, 2 runs (28 atoms, 150 k-points, spin-polarised): 32 s (bands at 5 k-points) and 61 s (bands at 77 k-points) on 16 vCPUs (AMD EPYC).", "PBEsol+U DFPT permittivity and Born charges with their ground state (28 atoms, 60 k-points, 320-point k-mesh for the field's response in a reduced basis, spin-polarised): 17 min on 32 vCPUs (Intel Xeon).", "phono3py and FourPhonon, phonon Boltzmann transport with three-phonon scattering and randomly sampled four-phonon processes, after a fit of force constants to given forces (14 atoms, 630 three-phonon q-points): 7.2 min on 16 vCPUs (AMD EPYC).", "Together these used 31 vCPU-hours."]}}